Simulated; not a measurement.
{"title": "On Ni(111) with an adatom, one Ni atom takes 4 PF₃", "sort": "ligands on a metal's adatom", "process": "A model of a step in thermal atomic layer etching. Materials and reagents are varied systematically, so this pair needn't be a known or workable etch.", "surface": "Ni(111) with an adatom. The reacting atom is the added Ni. It starts with 3 Ni as neighbours.", "notation": "Each energy is that of its equation's right side less the left, so it's negative where energy is released. What isn't in square brackets is a gas.", "series": [{"series": "On metals with an adatom, a metal atom takes 4 PF₃", "what_changes": "the surface", "here": "Ni(111) with an adatom"}, {"series": "On a face-centred cubic metal's (111) face with an adatom, a metal atom takes 4 PF₃", "what_changes": "the metal", "here": "Ni"}, {"series": "On Ni(111) with an adatom, one Ni atom takes one PF₃ after another", "what_changes": "their number", "here": 4}], "method": {"slab": "The slab was cut from the crystal at r²SCAN+rVV10's lattice, with 3 atomic layers, of which the lowest is held at the bulk's places. One further atom sits where the crystal would go on. For this record DFT relaxed all but the 25 held atoms of the slab's 76 (Ni₇₆), in a periodic cell of 12.25 by 12.25 Å at 60° (1.30 nm²) that is 25 Å high.", "dft": "Plane-wave PAW DFT in our DFT code, with a cutoff of 570 eV (around which the plane waves fade out), a 3×3 mesh of k-points centred on Γ, Gaussian smearing of 0.1 eV and a dipole correction. Each gas is one molecule in a box, at the same cutoff. Structures were converged on r²SCAN+rVV10's own forces, to 0.03 eV/Å unless a doubt says otherwise, by our optimiser, in which a learned potential only chooses the next point. Each energy is then a single point with a search for lower electronic states, magnetic ones included. That search keeps the metal's magnetic order.", "search": "Each changed surface was searched with the potential PET-MAD-S 1.6, learned from r²SCAN without spin, with D3(BJ) added, in 144 to 192 relaxations from random starts, short hot dynamics and ligands placed anew. The lowest forms were then annealed and ranked again by a second learned potential, for further starts. Only forms in which every ligand is whole and bonded to the reacting atom, and no other metal atom has moved by over 1.6 Å, were counted. Each ligand also had to be no more than 0.3 Å further from the adatom than from the terrace. Molecules' shapes and spins were searched with the learned potential OrbMol-v2. DFT relaxed the lowest one or few of each, and its own lowest is given. A lower form may exist.", "crystal": "The bulk crystal is Ni in the space group Fm-3m, relaxed in r²SCAN+rVV10, with a 23×23×23 mesh of k-points."}, "known_errors": ["This sort of step hasn't been checked against measurements on surfaces.", "A search with twice the effort and another seed led DFT to a form of one of the changed surfaces over 0.1 eV lower in 11 of 46 repeated cases (by up to 1.33 eV). Those repeats were made without any deeper search. On halides, slabs with 1.5 to 2.1 times the atoms changed 12 cases' energies by 0.076 eV on average (2.1% of their mean size), and by at most 0.22. VASP, on the same structures and where it found the same total moments, changed 26 cases' energies by 0.035 eV on average (1.3% of their mean size), and by at most 0.18. A finer k-mesh changed 24 cases' energies by 0.007 eV on average (0.2% of their mean size), and by at most 0.08.", "Molecules and crystals passed our check of the changes between like cases, against measured or tabulated enthalpies, which include the vibrations that these energies lack. r²SCAN+rVV10's mean errors, with their shares of the enthalpies' mean size, were 0.17 eV (5%) for 19 sublimations of halides, 0.10 eV (9%) for 13 gaseous dimers and adducts, 0.31 eV (33%) for 9 gas reactions that each exchange two to four F for Cl (half of it from InF₃ alone) and 0.33 eV (35%) for 4 reactions that form gaseous acetylacetonates. In the first two groups its values mostly lie above the enthalpies. On r²SCAN+rVV10's structures the four shares were 4, 8, 50 and 52% in HSE06-D3(BJ); 11, 10, 39 and 46% in rev-vdW-DF2; 43, 42, 41 and 53% in RPBE; 4, 5, 35 and 24% in ωB97M-V.", "Energies are electronic ones, extrapolated to no smearing, with no zero-point, thermal or entropy terms and no spin–orbit coupling. They hold for this slab and coverage, and the slab's size wasn't varied for this case.", "These are differences between minima. No barrier was calculated, nor any decomposition of the ligands, and each gas is the one written molecule, though some would condense or form larger ones."], "values": [{"quantity": "energy to take up the last ligand", "definition": "[the surface with 3 PF₃ on its Ni atom] + PF₃ → [the surface with 4 PF₃ on its Ni atom]", "eV": {"r²SCAN+rVV10": 0.47, "rev-vdW-DF2": 0.38, "RPBE": 0.01}}, {"quantity": "energy for the atom to leave with its ligands", "definition": "[the surface with 4 PF₃ on its Ni atom] → [the surface without its Ni atom] + Ni(PF₃)₄", "eV": {"r²SCAN+rVV10": 0.71, "rev-vdW-DF2": 0.45, "RPBE": -0.53}}, {"quantity": "energy of the whole removal from this site", "definition": "[the starting surface] + 4 PF₃ → [the surface without its Ni atom] + Ni(PF₃)₄", "eV": {"r²SCAN+rVV10": -3.97, "rev-vdW-DF2": -3.02, "RPBE": -2.39}}, {"quantity": "energy of the whole removal from the bulk crystal", "definition": "[one Ni atom's share of the bulk crystal] + 4 PF₃ → Ni(PF₃)₄", "eV": {"r²SCAN+rVV10": -2.67, "rev-vdW-DF2": -1.88, "RPBE": -1.39}}], "notes": ["In the search for the surface with 3 PF₃ on its Ni atom, the learned potential met a form 0.94 eV below its own lowest, in which a ligand broke up or bonded to another atom than a metal's, and which DFT didn't calculate. That form was passed over, so the state may be metastable.", "In the search for the surface with 4 PF₃ on its Ni atom, the learned potential met a form 4.24 eV below its own lowest, in which a ligand broke up or bonded to another atom than a metal's, and which DFT didn't calculate. That form was passed over, so the state may be metastable.", "In r²SCAN+rVV10 the last PF₃'s uptake costs energy. Only forms that hold it on this Ni atom were counted, so that state may be a forced one, whose energy includes the cost of opening the site, or a lower form was missed. The bonds that tie the atom to the surface fall from 3 to 0."], "states": {"about": "All of these are r²SCAN+rVV10's, unless a key names another method. An atom's number is its place in the cell, and a bonded neighbour is any atom within about 1.3 times the sum of the covalent radii. Atoms' moments are Hirshfeld's. Where a molecule has no bound empty level, its LUMO is a state of its box. A d band's centre is taken from 10 eV below the Fermi level to 5 eV above. The dipole is the whole cell's, and is positive where its positive end is on top. Numbers differ from state to state. Positions are those of the reacting atom, its ligands and their bonded neighbours, or of the atoms around a vacancy, with the vacuum along +z.", "each": [{"state": "the starting surface", "formula": "Ni₇₆", "bonded_neighbours_Å": {"Ni76": "Ni68 2.29, Ni63 2.29, Ni64 2.29"}, "bonds_that_tie_it_to_the_surface_Å": {"Ni76": [2.29, 2.29, 2.29]}, "bader_charges_e": {"Ni76": 0.11}, "moments_muB": {"cell": 57.76, "Ni76": 0.97}, "work_function_eV": 4.6, "d_band_centres_from_the_fermi_level_eV": {"Ni76": -1.44}, "cell's_moment_by_method_muB": {"r²SCAN+rVV10": 57.8, "rev-vdW-DF2": 52.6, "RPBE": 52.8}, "dipole_e_Å": 0.22, "positions_Å": "Ni63 7.34 4.24 9.96; Ni64 9.81 4.24 9.96; Ni68 8.58 6.38 9.96; Ni76 8.57 4.95 11.76"}, {"state": "the surface with 3 PF₃ on its Ni atom", "formula": "Ni₇₆P₃F₉", "other_starts_relaxed_by_dft_lie_higher_by_eV": [0.0], "bonded_neighbours_Å": {"Ni76": "P81 2.06, P85 2.06, P77 2.06, Ni67 2.47, Ni68 2.47, Ni63 2.47"}, "bonds_that_tie_it_to_the_surface_Å": {"Ni76": [2.47, 2.47, 2.47]}, "ligands'_bonds_to_metal_atoms_Å": ["PF₃: P77–Ni76 2.06", "PF₃: P81–Ni76 2.06", "PF₃: P85–Ni76 2.06"], "rise_from_its_starting_place_Å": 0.26, "bader_charges_e": {"Ni76": -0.04, "P77": 2.41, "P81": 2.4, "P85": 2.41, "sum over the ligands": -0.28}, "moments_muB": {"cell": 57.48, "Ni76": 0.08, "P77": -0.01, "P81": -0.01, "P85": -0.01}, "work_function_eV": 5.06, "d_band_centres_from_the_fermi_level_eV": {"Ni76": -2.8}, "dipole_e_Å": -0.11}, {"state": "the surface with 4 PF₃ on its Ni atom", "formula": "Ni₇₆P₄F₁₂", "other_starts_relaxed_by_dft_lie_higher_by_eV": [0.0, 0.0, 0.03], "bonded_neighbours_Å": {"Ni76": "P77 2.07, P85 2.07, P89 2.07, P81 2.07"}, "bonds_that_tie_it_to_the_surface_Å": {"Ni76": "none"}, "ligands'_bonds_to_metal_atoms_Å": ["PF₃: P77–Ni76 2.07", "PF₃: P81–Ni76 2.07", "PF₃: P85–Ni76 2.07", "PF₃: P89–Ni76 2.07"], "rise_from_its_starting_place_Å": 2.74, "bader_charges_e": {"Ni76": -0.04, "P77": 2.47, "P81": 2.49, "P85": 2.46, "P89": 2.46, "sum over the ligands": -0.08}, "moments_muB": {"cell": 57.51, "Ni76": 0.0, "P77": 0.0, "P81": 0.0, "P85": 0.0, "P89": 0.0}, "work_function_eV": 4.6, "d_band_centres_from_the_fermi_level_eV": {"Ni76": -3.23}, "cell's_moment_by_method_muB": {"r²SCAN+rVV10": 57.5, "rev-vdW-DF2": 51.6, "RPBE": 51.8}, "dipole_e_Å": 0.21, "positions_Å": "Ni76 4.91 4.26 14.50; P77 6.53 3.14 13.85; F78 6.30 1.88 12.95; F79 7.44 2.46 14.93; F80 7.66 3.82 13.02; P81 4.91 4.26 16.57; F82 6.26 4.10 17.33; F83 4.10 3.17 17.33; F84 4.37 5.51 17.33; P85 3.13 3.41 13.85; F86 2.09 2.96 14.93; F87 3.15 2.09 13.02; F88 2.16 4.23 12.96; P89 5.06 6.22 13.85; F90 5.19 7.34 14.93; F91 3.91 6.86 13.01; F92 6.26 6.65 12.96"}, {"state": "PF₃", "formula": "PF₃", "bader_charges_e": {"P1": 2.46}}, {"state": "the surface without its Ni atom", "formula": "Ni₇₅", "moments_muB": {"cell": 57.36}, "work_function_eV": 4.89, "dipole_e_Å": 0.0}, {"state": "Ni(PF₃)₄", "formula": "NiP₄F₁₂", "bonded_neighbours_Å": {"Ni1": "P2 2.07, P10 2.07, P6 2.07, P14 2.07"}, "bader_charges_e": {"Ni1": -0.05, "P2": 2.47, "P6": 2.48, "P10": 2.48, "P14": 2.48}, "homo_lumo_gap_eV": {"r²SCAN+rVV10": 5.27}, "positions_Å": "Ni1 9.48 9.22 9.17; P2 9.31 7.27 8.49; F3 8.15 6.37 9.03; F4 10.48 6.28 8.73; F5 9.10 7.01 6.97; P6 9.62 10.50 7.55; F7 10.74 11.59 7.53; F8 8.41 11.43 7.21; F9 9.85 9.92 6.13; P10 7.82 9.70 10.30; F11 7.04 11.02 9.99; F12 7.97 9.90 11.84; F13 6.60 8.73 10.32; P14 11.18 9.40 10.33; F15 12.42 10.17 9.77; F16 11.92 8.11 10.80; F17 11.09 10.12 11.71"}]}, "run_times": ["r²SCAN+rVV10 relaxation in our DFT code, with the learned potential PET-MAD choosing the steps, 8 runs (75 to 92 atoms): 393 to 2,928 s each on 32 vCPUs (AMD EPYC, Intel Xeon).", "r²SCAN+rVV10 single point in our DFT code, with a search for lower electronic states, 8 runs (75 to 92 atoms): 410 to 949 s each on 32 vCPUs (AMD EPYC, Intel Xeon).", "rev-vdW-DF2 single point in our DFT code, with a search for lower electronic states, 4 runs (75 to 92 atoms): 137 to 963 s each on 32 vCPUs (AMD EPYC, Intel Xeon).", "RPBE single point in our DFT code, with a search for lower electronic states, 4 runs (75 to 92 atoms): 139 to 258 s each on 32 vCPUs (AMD EPYC).", "search for low forms with the learned potential PET-MAD and D3(BJ), 5 runs (75 to 92 atoms): 1,038 to 2,981 s each on 16 vCPUs (AMD EPYC, Intel Xeon).", "anneals by molecular dynamics, and relaxations with a learned potential, and not DFT, 3 runs (75 to 92 atoms): 109 to 133 s each on one shared H100.", "search for a molecule's low forms with the learned potential OrbMol-v2, 2 runs (5 to 17 atoms): 12 to 48 s each on 8 vCPUs (AMD EPYC, Intel Xeon).", "r²SCAN+rVV10 relaxation of a molecule in our DFT code, with the learned potential OrbMol-v2 choosing the steps, 2 runs (4 to 17 atoms): 17 to 186 s each on 16 vCPUs (AMD EPYC, Intel Xeon).", "r²SCAN+rVV10 single point of a molecule in our DFT code, with a search for lower electronic states (4 atoms): 38 s on 8 vCPUs (AMD EPYC).", "rev-vdW-DF2 single point of a molecule in our DFT code, with a search for lower electronic states (4 atoms): 18 s on 8 vCPUs (AMD EPYC).", "RPBE single point of a molecule in our DFT code, with a search for lower electronic states (4 atoms): 12 s on 8 vCPUs (AMD EPYC).", "r²SCAN+rVV10 single point of a molecule in our DFT code, with a search for lower electronic states (17 atoms): 96 s on 16 vCPUs (AMD EPYC 9755).", "rev-vdW-DF2 single point of a molecule in our DFT code, with a search for lower electronic states (17 atoms): 40 s on 16 vCPUs (Intel Xeon 6975P-C).", "RPBE single point of a molecule in our DFT code, with a search for lower electronic states (17 atoms): 34 s on 16 vCPUs (Intel Xeon 6975P-C).", "r²SCAN+rVV10 single point of the bulk crystal in our DFT code, with a search for lower electronic states (1 atoms): 4 s on 16 vCPUs (AMD EPYC).", "rev-vdW-DF2 single point of the bulk crystal in our DFT code, with a search for lower electronic states (1 atoms): 5 s on 16 vCPUs (AMD EPYC).", "RPBE single point of the bulk crystal in our DFT code, with a search for lower electronic states (1 atoms): 5 s on 16 vCPUs (AMD EPYC)."]}